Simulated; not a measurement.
{"material": "amorphous As₁₇Sb₁₃Se₄₄Te₂₆", "nominal_atomic_percent": {"As": 17.0, "Sb": 13.0, "Se": 44.0, "Te": 26.0}, "how_its_cells_were_made": "A learned potential (a NEP) cooled 6 melts of about 100 atoms (starting temperature 1200 K) at 0.7 K/ps, under 0.3 GPa, and another, PET-MAD, annealed them. VASP, in r²SCAN+rVV10 without spin, then relaxed each glass's atoms and volume at 0 K. The melts were cooled under a load, which was chosen to bring six trial glasses near their measured densities. So fast a quench leaves more disorder than a real glass has, and the composition may really crystallise or unmix.", "cells": 6, "density": {"method": "The volume that VASP's r²SCAN+rVV10 gave after the learned potential's quench.", "known_error": "It was about 4% under the measured density in 32 chalcogenide glasses and films.", "g_per_cm3": 5.11}, "thermal_conductivity": {"method": "Calculated by the harmonic theory of Allen and Feldman, in r²SCAN+rVV10 without spin, by our plane-wave PAW DFT code. That relaxed each cell's atoms again at its volume, to 0.003 eV/Å, and found its force constants by perturbation theory, at 300 eV and Γ. They were interpolated to 4×4×4 wavevectors, with the long-ranged forces of the Born charges. Those forces are left out in cells 2, 3 and 5, where the filled and empty levels at that k-point, which may be a defect's, lie within 0.5 eV, and the levels there are smeared by 0.05 eV. A mode's diffusivity sums its couplings to the others by the heat flux, and we gave that sum's delta function a Gaussian's standard deviation of 0.31 to 0.32 meV, which is four spacings of the lower half of the modes. The modes have Bose–Einstein statistics, and the structure is frozen at every temperature. Anharmonicity, the long free paths of sound waves, any electrons' heat and a film's interfaces are left out.", "known_error": "It usually reads low, and it failed its check on changes. For about 35 chalcogenide glasses and films at room temperature, it gave a median of about 0.75 of the measured value, and 0.6 to 1.15 for eight in ten. Most bulk selenides read about 0.7, as did Ge₂Sb₂Te₅, the best-measured film, while one laboratory's films and two Te-rich glasses mostly read high. It followed the changes among bulk Ge–Ga–Se glasses, but among like tellurides it did worse than assuming none. Other temperatures are unchecked, and many such glasses soften or crystallise below 600 K.", "numerical_tests": "In tests on about ten chalcogenide cells, another k-point moved the value at 300 K by up to 4%, and the recommended 500 eV by about 1% at most. Leaving out the Born charges' forces lowered it by 2 to 6%. VASP's force constants, with our own sum, gave 7% more in one cell. Twice the atoms moved GeSe₂'s by −1 ± 3%.", "cautions": ["Some of these results are doubtful; see the notes after them."], "at_300_k_w_per_m_k": 0.149, "its_standard_error_over_the_cells": 0.003, "by_cell_at_300_k_w_per_m_k": {"1": 0.15, "2": 0.158, "3": 0.14, "4": 0.149, "5": 0.156, "6": 0.141}, "thermal_diffusivity_at_300_k_mm2_per_s": 0.117, "by_temperature_w_per_m_k": {"100 K": 0.139, "150 K": 0.145, "200 K": 0.147, "250 K": 0.148, "300 K": 0.149, "400 K": 0.15, "500 K": 0.15, "600 K": 0.15}, "notes_on_the_results": {"cautions": ["In cells 1, 2, 3, 5 and 6, some interpolated modes away from Γ are imaginary, and are left out."]}}, "minimum_thermal_conductivity": {"method": "Cahill and Pohl's formula, for comparison, with the speeds of sound from Voigt's averages of VASP's r²SCAN+rVV10 elastic constants. For those a learned potential proposed how the ions follow a strain.", "known_error": "It reads high. For about 35 chalcogenides, the value at 300 K was a median 1.3 times the measured one, and 1.1 to 2.1 for eight in ten. Such cells' Young's moduli average about 14% under the measured ones, so the speeds are probably a little low.", "longitudinal_and_transverse_speeds_km_per_s": [2.17, 1.14], "at_300_k_w_per_m_k": 0.25, "at_high_temperature_w_per_m_k": 0.25}, "thermodynamics": {"method": "Our harmonic sums over the same r²SCAN+rVV10 modes of our DFT code, at constant volume.", "known_error": "They weren't checked against measurements. They leave out anharmonicity, expansion, the glass transition and the configurational entropy.", "heat_capacity_j_per_g_k": {"100 K": 0.199, "150 K": 0.227, "200 K": 0.239, "250 K": 0.246, "300 K": 0.249, "400 K": 0.253, "500 K": 0.255, "600 K": 0.256}, "vibrational_entropy_at_300_k_j_per_k_and_mole_of_atoms": 45.9, "zero_point_energy_mev_per_atom": 21.7}, "vibrations": {"method": "Our sums over the same harmonic r²SCAN+rVV10 modes and Allen–Feldman diffusivities of our DFT code, with the cells pooled. A participation ratio is 1 where all atoms share a mode's energy equally.", "known_error": "They weren't checked against measurements. In four cells of various glasses, VASP's wavenumbers agreed within about 5 cm⁻¹ (root mean square). So small a cell describes the lowest band poorly, and overstates a localised mode's participation ratio.", "columns": ["per cent of the modes", "their mean diffusivity in mm²/s", "per cent of the conductivity at 300 K", "their mean participation ratio at Γ", "per cent of the infrared intensity at Γ, by the Born charges of cells 1, 4 and 6"], "by_wavenumber_per_cm": {"0 to 20": [3.4, 0.493, 15.0, 0.39, 1.0], "20 to 40": [11.1, 0.272, 26.7, 0.48, 3.2], "40 to 60": [13.4, 0.192, 22.5, 0.48, 5.2], "60 to 80": [13.1, 0.134, 15.3, 0.43, 6.2], "80 to 100": [10.7, 0.09, 8.4, 0.37, 7.1], "100 to 120": [7.1, 0.056, 3.4, 0.26, 8.5], "120 to 140": [5.4, 0.036, 1.7, 0.16, 7.3], "140 to 160": [5.1, 0.03, 1.3, 0.11, 11.0], "160 to 180": [5.2, 0.03, 1.3, 0.11, 14.0], "180 to 200": [6.7, 0.032, 1.8, 0.14, 14.6], "200 to 220": [6.9, 0.027, 1.5, 0.13, 9.2], "220 to 240": [5.2, 0.017, 0.7, 0.1, 6.0], "240 to 260": [4.7, 0.009, 0.3, 0.07, 4.2], "260 to 280": [1.7, 0.004, 0.1, 0.05, 2.0], "280 to 300": [0.1, 0.001, 0.0, 0.02, 0.6], "300 to 320": [0.1, 0.0, 0.0, 0.02, 0.0]}}, "run_times": ["r²SCAN+rVV10 relaxation, perturbation theory with a field and Allen–Feldman sums in our DFT code, 3 runs (100 atoms): 913 to 1,269 s each on 16 vCPUs (AMD EPYC).", "r²SCAN+rVV10 relaxation, perturbation theory and Allen–Feldman sums in our DFT code, 3 runs (100 atoms): 992 to 1,417 s each on 16 vCPUs (AMD EPYC)."]}